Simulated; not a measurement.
{"material": "amorphous SiO₂/largely crystalline HfO₂ with an oxide layer of 75% Ti and 25% Eu", "family": "dipole layers between amorphous silica and largely crystalline hafnia", "design": {"dopant": "Eu", "codopant": "Ti", "share": 75}, "added_cations_1e14_per_cm2": {"Eu": 1.81, "Ti": 5.44}, "method": "Learned potentials made this structure. NEP89 quenched the two films, and PET-MAD relaxed them, and then, with every mass set to 25 u, melted the middle of the stack at 5000 K, held it at 3200 K for 4.5 ps, cooled it to 1400 K in 9 ps and then to 100 K, and relaxed it. r²SCAN in VASP at 420 eV (PAW, Γ point, dipole correction) then relaxed it for up to 12 steps, towards 0.12 eV/Å. Atoms tagged 0 stayed where the potentials put them, and those tagged 2 moved as one body. A threshold shift is the vacuum step of a blank, which is the same stack with a layer of HfO₂, less this stack's. The learned potential is poor for open 4f shells, so it melted Y in place of Eu, and only the DFT relaxation tells the two apart. There Eu is trivalent, with its 4f electrons held in the core, so their levels are left out of the gap. Our DFT code has no PAW file of Eu, Gd or Yb with 4f in the core, so VASP calculated these cells. The undoped ones are our DFT code's.", "check_against_measurements": "This method missed its check: for six elements, differences between mean shifts were 0.32 V off, where 0.25 was allowed and predicting no change gives 0.44. That supports a large change's direction, and not its size. The other quantities are unchecked. No measured shift was compared for Eu. Measured with Ti alone, in other stacks: about +0.25 V for 1 nm of its oxide (Maeng et al., Applied Physics Letters 96, 082905, 2010).", "limits": "There is no silicon channel, gate metal or fixed charge, and the layer was put at the interface by hand. The potentials have no explicit long-range electrostatics. PET-MAD's energies favour large dipoles more than r²SCAN's do, so it probably exaggerates differences between layers. The slab's free faces can set its gap. The melt's height is fixed by an assumed volume for each oxide, which the added thickness mostly repeats.", "note": "This is one small glass. Its step scatters from glass to glass by 0.6 to 1.2 V, depending on the layer, so only the mean of many is a prediction. A state's shares are of its weight inside VASP's PAW spheres, and another division would give other shares.", "zero_of_the_shifts": "The blank only adds HfO₂ to HfO₂, which should shift nothing, yet its vacuum step lies 0.26 ± 0.05 V from that of the stack with no layer, for an unknown cause. So the zero of these shifts is unsure by about that much, and those from the blank were mostly more negative than the measured ones. This layer's mean shift is negative from the blank and positive from the stack with no layer, so the calculation doesn't show which way it moves a threshold.", "threshold_shift_of_all_cells_V": {"mean": -0.197, "standard_error": 0.057, "cells": 125, "mean_from_the_stack_with_no_layer": 0.061}, "r2SCAN": {"vacuum_step_hafnia_less_silica_eV": -1.776, "slab_gap_eV": 3.053, "highest_filled_state_shares": {"O": 0.96, "Si": 0.0, "Hf": 0.03, "Eu": 0.0, "Ti": 0.0}, "lowest_empty_state_shares": {"O": 0.09, "Si": 0.0, "Hf": 0.03, "Eu": 0.01, "Ti": 0.86}, "threshold_shift_V": 0.424, "largest_force_left_eV_per_angstrom": 0.078, "dopants": {"Eu": {"effective_coordination_number": 6.44, "oxygen_bond_angstrom": 2.379, "share_of_its_oxygens_on_Si": 0.29, "share_of_its_oxygens_on_Hf": 0.64}, "Ti": {"effective_coordination_number": 4.13, "oxygen_bond_angstrom": 1.865, "share_of_its_oxygens_on_Si": 0.29, "share_of_its_oxygens_on_Hf": 0.62}}, "Si_O_Si_bridges": 41, "oxygens_on_one_Si": 14, "O_O_bonds": 0}, "structure_from_the_learned_potentials": {"cell_angstrom": [10.5, 10.5, 29.0], "elements": "O O O O Si O O Si O Si O Si O O O O O Si Si O O Si Si Si O Si O O O Si O O O Si Si O O O Si O Si O O Si O Si O O Si O O O O O Si O O O O O O Si O Si Si O O O Si O O Si O O Hf O O O O O Hf O Hf Hf O O O Hf Hf O Hf Hf O O Hf Hf O O O O O O O O O Hf O O Hf Hf O O O O O O O Hf O O O Hf Hf Hf O Hf Hf O O O Hf O O O Hf O O O Hf O Hf O Hf O O O O O Eu Ti Ti Ti Ti O O O Ti Ti O O O Eu O O O O O", "tags": "11101010110011101010101001111111010100000111000000000001100111001111000111221212221211212222211111112212122121221211212111211122221221122111212211111111111111111111111", "positions_angstrom": [[1.207, 6.293, 16.47], [7.648, 8.133, 10.011], [10.178, 2.468, 12.325], [5.884, 2.443, 5.724], [0.63, 2.967, 13.521], [0.564, 1.267, 5.639], [8.084, 3.856, 11.772], [8.22, 1.629, 8.524], [8.937, 6.073, 9.562], [4.164, 5.371, 10.592], [4.979, 0.571, 7.49], [3.121, 4.092, 7.907], [6.572, 9.221, 12.172], [0.989, 6.267, 9.228], [0.29, 6.049, 11.691], [8.508, 2.124, 5.484], [8.785, 7.957, 12.556], [9.2, 8.319, 6.101], [1.339, 7.85, 9.157], [8.0, 7.351, 5.495], [5.527, 0.94, 10.083], [5.835, 0.018, 8.742], [7.434, 7.927, 11.614], [1.862, 1.843, 9.001], [3.276, 1.653, 5.855], [4.299, 7.866, 9.249], [8.596, 1.956, 10.06], [3.387, 4.912, 9.259], [1.857, 1.994, 13.897], [1.661, 5.828, 12.546], [10.279, 3.98, 10.192], [0.413, 8.771, 10.088], [7.012, 6.582, 7.772], [10.353, 5.597, 10.177], [3.934, 6.487, 6.394], [2.809, 8.296, 9.778], [9.583, 1.3, 7.721], [5.411, 6.386, 5.7], [4.66, 1.943, 6.674], [0.157, 7.94, 5.452], [6.974, 6.236, 6.171], [9.988, 8.014, 14.919], [3.23, 2.145, 9.843], [9.269, 3.032, 11.08], [1.915, 0.639, 7.91], [9.534, 1.0, 6.117], [1.792, 3.168, 8.039], [2.84, 7.321, 5.535], [8.152, 7.243, 8.732], [7.395, 0.229, 8.336], [2.162, 9.77, 5.649], [4.149, 7.168, 7.836], [7.429, 4.682, 5.853], [3.195, 5.057, 6.619], [1.643, 8.293, 6.032], [3.357, 10.445, 11.264], [4.884, 6.801, 10.272], [9.048, 9.944, 5.85], [7.467, 2.858, 7.766], [6.702, 6.584, 12.1], [5.301, 4.381, 11.11], [6.446, 9.53, 13.752], [4.41, 3.12, 7.763], [1.981, 0.748, 6.264], [4.161, 1.344, 10.888], [0.945, 1.187, 10.183], [5.351, 9.048, 9.063], [2.979, 5.739, 11.643], [7.337, 3.072, 6.158], [9.196, 7.953, 7.704], [1.437, 8.235, 7.629], [8.668, 7.511, 14.127], [5.865, 8.714, 17.37], [0.314, 8.192, 19.885], [2.09, 0.361, 23.12], [0.338, 6.759, 23.544], [6.979, 3.605, 14.592], [2.094, 9.608, 21.536], [4.958, 9.182, 14.369], [5.591, 9.615, 21.532], [9.089, 0.362, 23.118], [5.591, 7.088, 21.733], [2.117, 9.189, 19.441], [5.59, 0.365, 23.117], [3.676, 7.23, 15.936], [3.464, 4.967, 18.184], [5.59, 1.838, 21.727], [6.281, 1.914, 15.433], [7.342, 8.202, 22.016], [7.341, 4.319, 23.489], [5.59, 5.614, 23.121], [0.342, 2.947, 22.018], [3.842, 4.318, 23.493], [8.16, 1.84, 16.39], [6.56, 4.718, 12.64], [9.248, 9.82, 19.429], [8.215, 5.946, 14.293], [1.416, 8.576, 17.521], [4.75, 4.518, 13.652], [8.827, 6.312, 19.316], [0.341, 4.317, 23.489], [9.091, 7.083, 21.723], [7.311, 8.646, 19.796], [7.344, 6.762, 23.543], [1.399, 2.523, 17.498], [7.341, 2.951, 22.015], [2.091, 7.08, 21.73], [0.565, 0.144, 18.93], [3.839, 8.2, 22.02], [9.318, 4.428, 19.481], [7.341, 9.569, 23.491], [0.339, 9.567, 23.487], [7.318, 3.392, 19.74], [2.091, 1.83, 21.728], [9.02, 3.66, 17.615], [10.44, 0.748, 16.216], [3.838, 6.76, 23.548], [5.432, 4.36, 19.187], [9.092, 1.833, 21.728], [7.943, 0.792, 19.16], [3.836, 3.119, 19.87], [10.448, 7.045, 18.033], [3.84, 2.951, 22.018], [1.429, 8.037, 15.293], [1.564, 4.292, 13.16], [1.677, 0.438, 17.154], [2.09, 5.611, 23.122], [5.59, 4.366, 21.534], [3.84, 1.51, 23.544], [3.842, 9.568, 23.493], [2.001, 3.694, 19.138], [7.34, 1.512, 23.542], [9.088, 9.611, 21.533], [6.793, 0.538, 14.136], [7.362, 7.312, 18.209], [9.092, 4.36, 21.532], [0.34, 1.508, 23.547], [3.882, 8.437, 19.895], [7.707, 4.913, 16.027], [8.851, 6.297, 16.914], [9.09, 5.613, 23.115], [0.266, 3.025, 19.952], [0.342, 8.196, 22.015], [2.093, 4.359, 21.537], [7.298, 8.405, 14.653], [6.342, 3.856, 17.37], [1.266, 9.905, 12.658], [6.334, 6.399, 16.311], [5.422, 9.977, 19.186], [1.477, 10.053, 10.96], [5.39, 7.901, 15.836], [7.413, 2.17, 18.089], [3.556, 3.302, 13.966], [4.204, 2.014, 12.368], [5.919, 1.3, 17.506], [3.23, 0.08, 18.459], [10.062, 2.432, 16.436], [2.923, 5.605, 16.544], [1.848, 6.938, 13.694], [2.261, 9.898, 15.459], [4.331, 1.925, 14.968], [3.148, 0.226, 13.573], [10.234, 3.303, 14.864], [9.055, 8.626, 17.879], [6.019, 6.161, 19.111], [2.94, 4.233, 15.505], [0.688, 5.292, 18.9]]}, "structure_after_r2SCAN": {"cell_angstrom": [10.5, 10.5, 29.0], "elements": "O O O O Si O O Si O Si O Si O O O O O Si Si O O Si Si Si O Si O O O Si O O O Si Si O O O Si O Si O O Si O Si O O Si O O O O O Si O O O O O O Si O Si Si O O O Si O O Si O O Hf O O O O O Hf O Hf Hf O O O Hf Hf O Hf Hf O O Hf Hf O O O O O O O O O Hf O O Hf Hf O O O O O O O Hf O O O Hf Hf Hf O Hf Hf O O O Hf O O O Hf O O O Hf O Hf O Hf O O O O O Eu Ti Ti Ti Ti O O O Ti Ti O O O Eu O O O O O", "tags": "11101010110011101010101001111111010100000111000000000001100111001111000111221212221211212222211111112212122121221211212111211122221221122111212211111111111111111111111", "positions_angstrom": [[1.041, 5.97, 16.399], [7.612, 8.092, 10.014], [10.128, 2.375, 12.276], [5.884, 2.443, 5.724], [0.575, 2.836, 13.484], [0.564, 1.267, 5.639], [8.092, 3.855, 11.726], [8.22, 1.629, 8.524], [8.937, 6.058, 9.541], [4.171, 5.332, 10.589], [4.979, 0.571, 7.49], [3.121, 4.092, 7.907], [6.504, 9.064, 12.184], [0.984, 6.207, 9.174], [0.289, 5.965, 11.637], [8.508, 2.124, 5.484], [8.724, 7.773, 12.55], [9.2, 8.319, 6.101], [1.318, 7.794, 9.135], [8.0, 7.351, 5.495], [5.522, 0.934, 10.084], [5.835, 0.018, 8.742], [7.379, 7.797, 11.596], [1.862, 1.843, 9.001], [3.276, 1.653, 5.855], [4.282, 7.853, 9.257], [8.562, 1.908, 10.066], [3.387, 4.908, 9.254], [1.787, 1.848, 13.839], [1.634, 5.696, 12.504], [10.259, 3.919, 10.133], [0.356, 8.705, 10.039], [7.012, 6.582, 7.772], [10.344, 5.537, 10.121], [3.934, 6.487, 6.394], [2.773, 8.244, 9.791], [9.583, 1.3, 7.721], [5.411, 6.386, 5.7], [4.66, 1.943, 6.674], [0.157, 7.94, 5.452], [6.974, 6.236, 6.171], [9.879, 7.677, 14.926], [3.219, 2.147, 9.85], [9.253, 2.992, 11.047], [1.915, 0.639, 7.91], [9.534, 1.0, 6.117], [1.792, 3.168, 8.039], [2.84, 7.321, 5.535], [8.152, 7.243, 8.732], [7.395, 0.229, 8.336], [2.162, 9.77, 5.649], [4.149, 7.168, 7.836], [7.429, 4.682, 5.853], [3.195, 5.057, 6.619], [1.643, 8.293, 6.032], [3.318, 10.412, 11.205], [4.854, 6.783, 10.287], [9.048, 9.944, 5.85], [7.467, 2.858, 7.766], [6.64, 6.451, 12.056], [5.284, 4.311, 11.103], [6.329, 9.271, 13.77], [4.41, 3.12, 7.763], [1.981, 0.748, 6.264], [4.141, 1.305, 10.865], [0.922, 1.176, 10.157], [5.309, 9.059, 9.081], [2.985, 5.624, 11.658], [7.337, 3.072, 6.158], [9.196, 7.953, 7.704], [1.437, 8.235, 7.629], [8.556, 7.26, 14.095], [5.71, 8.351, 17.292], [0.099, 7.811, 19.763], [1.865, -0.075, 22.979], [0.112, 6.323, 23.404], [6.939, 3.295, 14.479], [1.868, 9.172, 21.395], [4.832, 8.84, 14.319], [5.366, 9.179, 21.392], [8.864, -0.074, 22.977], [5.365, 6.652, 21.592], [1.904, 8.818, 19.317], [5.365, -0.071, 22.976], [3.47, 6.968, 15.923], [3.284, 4.586, 18.141], [5.365, 1.402, 21.586], [6.105, 1.726, 15.43], [7.116, 7.766, 21.875], [7.116, 3.883, 23.349], [5.365, 5.178, 22.98], [0.117, 2.511, 21.877], [3.616, 3.882, 23.352], [8.013, 1.448, 16.315], [6.543, 4.598, 12.63], [9.035, 9.405, 19.325], [8.045, 5.693, 14.205], [1.21, 8.235, 17.427], [4.74, 4.407, 13.702], [8.637, 5.927, 19.18], [0.115, 3.881, 23.349], [8.866, 6.647, 21.583], [7.117, 8.203, 19.705], [7.118, 6.326, 23.402], [1.192, 2.196, 17.427], [7.116, 2.515, 21.875], [1.865, 6.644, 21.589], [0.307, -0.229, 18.812], [3.614, 7.764, 21.879], [9.131, 4.06, 19.366], [7.116, 9.133, 23.35], [0.114, 9.131, 23.346], [7.109, 2.978, 19.615], [1.865, 1.394, 21.588], [8.816, 3.313, 17.516], [10.317, 0.455, 16.022], [3.613, 6.324, 23.407], [5.231, 3.919, 19.022], [8.866, 1.397, 21.588], [7.692, 0.34, 19.083], [3.627, 2.7, 19.752], [10.243, 6.674, 17.908], [3.615, 2.515, 21.877], [1.321, 7.774, 15.288], [1.501, 4.16, 13.108], [1.457, 0.144, 17.096], [1.865, 5.175, 22.981], [5.365, 3.93, 21.394], [3.615, 1.074, 23.403], [3.617, 9.132, 23.352], [1.801, 3.352, 19.08], [7.114, 1.076, 23.401], [8.863, 9.175, 21.392], [6.552, 0.284, 14.196], [7.167, 6.925, 18.107], [8.866, 3.924, 21.391], [0.115, 1.072, 23.407], [3.632, 8.026, 19.768], [7.541, 4.599, 15.908], [8.667, 5.937, 16.806], [8.865, 5.177, 22.975], [0.057, 2.645, 19.832], [0.116, 7.76, 21.874], [1.868, 3.923, 21.396], [7.202, 8.148, 14.64], [6.166, 3.454, 17.168], [1.192, 9.8, 12.581], [6.149, 6.049, 16.2], [5.233, 9.668, 19.083], [1.427, 10.003, 10.882], [5.208, 7.561, 15.75], [7.277, 1.766, 18.014], [3.513, 3.158, 13.857], [4.184, 1.967, 12.348], [5.72, 0.977, 17.447], [2.993, -0.253, 18.4], [9.891, 2.129, 16.319], [2.759, 5.312, 16.516], [1.803, 6.782, 13.671], [2.126, 9.634, 15.433], [4.202, 1.76, 14.931], [3.095, 0.035, 13.557], [10.141, 3.123, 14.818], [8.844, 8.236, 17.778], [5.866, 5.688, 18.957], [2.794, 3.98, 15.427], [0.485, 4.928, 18.809]]}, "run_times": ["melt and quench of 2 cells with the learned potential PET-MAD, 64 runs (167 atoms): 2,162 to 5,588 s each on 4 vCPUs (AMD EPYC, Intel Xeon).", "r²SCAN relaxation in VASP, 128 runs (167 atoms): 905 to 18,581 s each on 16 vCPUs (AMD EPYC, Intel Xeon).", "HSE06 single point in VASP, 4 runs (167 atoms): 1,545 to 2,309 s each on 16 vCPUs (AMD EPYC)."]}